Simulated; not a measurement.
{"formula": "La2Cu2GeSi", "space_group": "P-6m2", "property": "surface energy and work function", "of": {"face": "(1 0 -1 0)", "terminations": ["CuGe, with CuSi at 1.23 Å beneath it as cut", "2 La, with CuSi at 1.23 Å beneath it as cut"]}, "method": {"name": "r²SCAN on a slab", "program": "dft", "known_error": "In our r²SCAN tests, work functions were 0.2 eV too low on average and up to 0.7 (37 faces of 16 crystals), and five elements' mean surface energies within 21% of measurement; compounds' are untested."}, "notes": ["The surface stress is rough: in our test on one face of a metal, it went from 0.8 to 1.9 N/m with the mesh and the thickness.", "The slab's two sides differ, so its energy and stress are their means, and any pair of numbers is in the order of the terminations.", "The slab is bare and stoichiometric. A learned potential (PET-OMat) chose its cut and starting positions, from which r²SCAN relaxed it, with its middle held. A reconstruction may have been missed, and no other thickness was tried."], "values": {"mean_surface_energy_J_per_m2": 1.64, "work_function_eV": [4.54, 2.39], "mean_tensile_surface_stress_averaged_over_directions_N_per_m": 1.0, "outer_atoms_move_out_from_slab_middle_A": [{"Cu": -0.39, "Ge": -0.22}, {"La": -0.23}]}, "structure": {"cell": {"a": 4.265, "c": 8.297}, "sites": [["La", "2g", 0, 0, 0.2489], ["Cu", "1c", "1/3", "2/3", 0], ["Cu", "1f", "2/3", "1/3", 0.5], ["Ge", "1d", "1/3", "2/3", 0.5], ["Si", "1e", "2/3", "1/3", 0]], "relaxed_in": "r²SCAN", "starting_structure": "a calculated one from the Open Quantum Materials Database", "slab": {"atoms": 24, "thickness_A": 14.8, "surface_cell": {"a": 4.27, "b": 8.3, "gamma": 90.0}}}, "ground_state": {"method": "r²SCAN", "program": "dft", "energy_above_hull_meV_per_atom": 2, "magnetic_order": "none"}, "notes_on_the_results": {"notes": ["Relaxing forms new Cu–Ge bonds of 2.59 Å in place of severed ones.", "The cut breaks 17.0 La–Cu (3.21 to 3.23 Å), 11.3 La–Ge (3.23 Å), 5.7 La–Si (3.21 Å), 2.8 Cu–Ge (2.46 Å) and 2.8 Cu–Si (2.46 Å) bonds per nm², for the two new faces together.", "Another cut of this face gives 1.47 J/m², as the mean of its two sides."]}, "run_times": {"this_property": ["The learned potential PET-OMat, first guess at the structure, which DFT may not use (6 atoms): 8 s on 4 vCPUs (Intel Xeon).", "The learned potential PET-OMat, screening and relaxations of candidate slabs, 3 runs (at most 112 atoms): from 31 s (1 face) to 5.0 min (13 faces) on 16 vCPUs (AMD EPYC), summing to 6.4 min.", "r²SCAN relaxation in a fixed cell, 5 runs (cell with vacuum): from 12 s (12 atoms, 81 k-points, 6 steps) to 2.3 min (30 atoms, 36 k-points, 6 steps) on 16 vCPUs, summing to 4.8 min.", "r²SCAN single point, 5 runs: from 19 s (12 atoms, 832 k-points) to 39 s (24 atoms, 104 k-points, cell with vacuum) on 16 vCPUs (AMD EPYC), summing to 2.6 min.", "r²SCAN single point, 4 runs: from 18 s (6 atoms, 1,352 k-points) to 1.8 min (6 atoms, 1,560 k-points) on 4 vCPUs (AMD EPYC), summing to 3.7 min.", "Together these used 3.9 vCPU-hours.", "These runs were for 5 cuts of its faces together."]}}